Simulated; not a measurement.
{"material": "amorphous SiO₂/largely crystalline HfO₂ with an oxide layer of 75% U and 25% Te", "family": "dipole layers between amorphous silica and largely crystalline hafnia", "design": {"dopant": "Te", "codopant": "U", "share": 75}, "added_cations_1e14_per_cm2": {"Te": 1.81, "U": 5.44}, "method": "Learned potentials made this structure. NEP89 quenched the two films, and PET-MAD relaxed them, and then, with every mass set to 25 u, melted the middle of the stack at 5000 K, held it at 3200 K for 4.5 ps, cooled it to 1400 K in 9 ps and then to 100 K, and relaxed it. r²SCAN at 500 eV (PAW, Γ point, dipole correction) then relaxed it for up to 12 steps, towards 0.12 eV/Å. Atoms tagged 0 stayed where the potentials put them, and those tagged 2 moved as one body. The undoped stacks' and crystalline oxides' values were calculated beforehand in the DFT code, with the same PAW files. A threshold shift is the vacuum step of a blank, which is the same stack with a layer of HfO₂, less this stack's.", "check_against_measurements": "This method missed its check: for six elements, differences between mean shifts were 0.32 V off, where 0.25 was allowed and predicting no change gives 0.44. That supports a large change's direction, and not its size. The other quantities are unchecked. No measured shift was compared for Te. No measured shift was compared for U.", "limits": "There is no silicon channel, gate metal or fixed charge, and the layer was put at the interface by hand. The potentials have no explicit long-range electrostatics. PET-MAD's energies favour large dipoles more than r²SCAN's do, so it probably exaggerates differences between layers. The slab's free faces can set its gap. The melt's height is fixed by an assumed volume for each oxide, which the added thickness mostly repeats.", "note": "This is one small glass. Its step scatters from glass to glass by 0.6 to 1.2 V, depending on the layer, so only the mean of many is a prediction. A state's shares are as the DFT code divides it among the atoms, and another division would give other shares.", "zero_of_the_shifts": "The blank only adds HfO₂ to HfO₂, which should shift nothing, yet its vacuum step lies 0.26 ± 0.05 V from that of the stack with no layer, for an unknown cause. So the zero of these shifts is unsure by about that much, and those from the blank were mostly more negative than the measured ones.", "threshold_shift_of_all_cells_V": {"mean": -0.305, "standard_error": 0.071, "cells": 121, "mean_from_the_stack_with_no_layer": -0.029}, "r2SCAN": {"vacuum_step_hafnia_less_silica_eV": -1.691, "slab_gap_eV": 1.878, "highest_filled_state_shares": {"Si": 0.0, "O": 0.94, "Hf": 0.05, "U": 0.01, "Te": 0.0}, "lowest_empty_state_shares": {"Si": 0.0, "O": 0.08, "Hf": 0.0, "U": 0.91, "Te": 0.0}, "threshold_shift_V": 0.298, "largest_force_left_eV_per_angstrom": 0.097, "dopants": {"Te": {"effective_coordination_number": 3.02, "oxygen_bond_angstrom": 1.89, "share_of_its_oxygens_on_Si": 0.67, "share_of_its_oxygens_on_Hf": 0.17}, "U": {"effective_coordination_number": 4.24, "oxygen_bond_angstrom": 2.005, "share_of_its_oxygens_on_Si": 0.14, "share_of_its_oxygens_on_Hf": 0.57}}, "Si_O_Si_bridges": 41, "oxygens_on_one_Si": 14, "O_O_bonds": 0}, "structure_from_the_learned_potentials": {"cell_angstrom": [10.5, 10.5, 30.0], "elements": "Si O O O O O O O O O Si Si O Si O O O O O Si O O Si Si Si O O Si O O O O O Si Si Si Si O O O Si O Si O O Si O Si O O O O O O O Si Si O O Si O Si Si O O Si O O O O O Si Hf Hf O Hf Hf O O O Hf O Hf O O O O O O O O O O O Hf Hf O O O O O O O O O O O Hf O O O Hf O Hf Hf O Hf O O Hf O Hf Hf O O Hf O O Hf O O Hf Hf O Hf O O O Hf O Hf O O Hf U O U O U O O Te O O Te O O O U O U O O O O O O O O O U O O O", "tags": "010010000000111110100001100110100011110101010110101010110010011000011110111212122212222222211122112221121221121212111212122211122111212111121221111111111111111111111111111111", "positions_angstrom": [[1.001, 0.464, 6.018], [0.318, 7.892, 17.625], [0.733, 9.462, 5.391], [10.414, 1.648, 5.676], [2.824, 9.456, 11.737], [9.079, 9.995, 8.355], [3.467, 5.588, 7.23], [7.79, 6.24, 5.03], [2.524, 7.428, 5.404], [0.857, 7.606, 7.342], [3.625, 1.691, 6.481], [9.263, 5.832, 5.612], [9.948, 3.096, 11.369], [4.389, 9.769, 11.609], [8.597, 0.772, 11.733], [7.569, 4.136, 12.237], [5.371, 4.54, 10.763], [1.061, 4.887, 7.579], [6.961, 3.667, 16.578], [0.24, 6.236, 7.972], [2.949, 3.075, 6.968], [9.174, 3.035, 7.709], [0.988, 7.881, 5.74], [6.952, 4.934, 11.005], [4.216, 3.487, 10.325], [4.939, 6.402, 5.081], [7.831, 2.153, 5.652], [3.105, 8.674, 18.453], [0.869, 9.305, 9.785], [4.55, 7.909, 7.162], [4.932, 2.218, 9.633], [6.599, 3.22, 7.709], [0.977, 0.293, 7.623], [2.572, 4.368, 7.842], [9.265, 1.852, 10.685], [0.076, 10.396, 8.883], [0.544, 6.112, 11.245], [7.415, 8.963, 10.187], [10.41, 6.859, 5.02], [5.322, 8.454, 11.797], [3.802, 6.824, 6.197], [7.972, 2.196, 9.784], [9.294, 2.764, 6.086], [7.753, 4.728, 9.57], [5.089, 1.95, 5.814], [6.373, 7.831, 10.74], [3.096, 4.125, 9.336], [7.906, 3.385, 8.686], [3.143, 1.852, 20.512], [3.947, 0.714, 7.715], [3.988, 10.484, 15.226], [9.305, 6.053, 7.236], [10.437, 1.183, 9.815], [6.349, 5.993, 7.191], [0.186, 6.225, 9.621], [4.68, 1.09, 14.136], [7.565, 9.588, 8.685], [6.233, 4.165, 5.255], [0.423, 10.012, 12.309], [6.339, 5.727, 5.585], [6.504, 0.295, 8.46], [5.013, 0.755, 8.945], [1.324, 9.084, 11.327], [2.498, 0.951, 5.57], [7.126, 8.416, 7.666], [6.422, 2.822, 6.122], [9.533, 4.225, 5.36], [6.707, 6.648, 13.995], [5.567, 7.24, 9.456], [3.47, 2.195, 14.217], [4.579, 10.211, 10.074], [5.906, 7.376, 7.897], [1.838, 0.158, 20.254], [8.936, 4.96, 20.392], [0.202, 9.653, 21.275], [8.873, 7.15, 24.552], [8.804, 4.953, 16.864], [1.869, 8.405, 22.967], [2.794, 7.485, 17.438], [1.872, 0.43, 23.162], [3.622, 9.817, 23.451], [5.371, 8.405, 22.969], [8.986, 8.683, 20.741], [0.125, 6.001, 24.975], [3.622, 3.194, 24.922], [8.872, 5.678, 23.165], [0.122, 8.44, 24.924], [5.37, 3.154, 22.966], [7.118, 3.193, 24.921], [7.121, 8.443, 24.927], [3.623, 0.754, 24.976], [5.611, 0.6, 20.269], [8.851, 5.03, 14.797], [8.145, 8.975, 12.984], [3.622, 4.566, 23.451], [0.122, 9.815, 23.453], [8.869, 3.178, 19.642], [10.039, 6.972, 20.855], [0.122, 3.192, 24.92], [7.121, 0.753, 24.98], [1.872, 3.155, 22.966], [10.474, 0.199, 18.59], [0.16, 4.461, 21.377], [3.622, 6.003, 24.978], [4.83, 0.381, 12.691], [8.871, 8.405, 22.969], [5.374, 0.429, 23.162], [10.285, 2.254, 18.608], [5.42, 3.312, 19.202], [5.371, 5.68, 23.162], [6.199, 8.73, 16.9], [7.121, 9.816, 23.455], [3.07, 4.736, 17.013], [1.873, 7.15, 24.549], [5.03, 2.32, 20.824], [7.3, 9.613, 21.4], [7.782, 2.011, 15.727], [8.871, 0.429, 23.166], [2.754, 10.292, 18.274], [5.372, 1.901, 24.549], [0.999, 10.181, 15.926], [8.872, 1.901, 24.551], [5.371, 7.151, 24.552], [7.12, 6.004, 24.976], [3.454, 9.86, 21.373], [5.346, 9.185, 20.804], [8.447, 8.651, 18.781], [0.122, 0.753, 24.976], [1.873, 1.902, 24.549], [6.463, 7.426, 20.354], [3.745, 7.069, 21.329], [1.736, 7.262, 21.17], [7.12, 4.566, 23.451], [9.928, 8.026, 14.697], [0.123, 4.566, 23.45], [9.282, 2.919, 16.936], [0.705, 1.81, 20.479], [1.27, 3.634, 18.806], [5.229, 5.84, 20.75], [1.874, 5.68, 23.159], [9.399, 3.917, 13.089], [3.618, 8.444, 24.921], [8.871, 3.155, 22.967], [1.865, 3.532, 20.722], [2.6, 1.01, 16.237], [4.86, 5.831, 18.842], [5.009, 4.196, 17.347], [3.383, 2.954, 11.636], [6.594, 7.308, 17.911], [4.133, 2.282, 16.941], [0.427, 5.356, 16.313], [9.327, 10.409, 13.246], [5.591, 5.862, 16.479], [7.117, 6.535, 11.347], [2.591, 4.012, 13.05], [9.824, 5.841, 12.297], [6.108, 1.503, 14.742], [8.81, 2.279, 14.14], [8.415, 7.095, 14.143], [8.569, 0.164, 16.364], [1.45, 5.712, 17.872], [1.969, 8.52, 19.683], [2.007, 5.733, 19.849], [7.464, 5.651, 18.536], [4.628, 8.628, 18.99], [8.285, 7.009, 16.469], [3.78, 4.285, 21.326], [1.74, 5.058, 11.574], [1.118, 7.554, 11.68], [0.951, 3.371, 13.619], [9.814, 9.3, 17.055], [7.041, 4.834, 21.295], [9.896, 5.452, 18.575], [1.299, 2.087, 16.958]]}, "structure_after_r2SCAN": {"cell_angstrom": [10.5, 10.5, 30.0], "elements": "Si O O O O O O O O O Si Si O Si O O O O O Si O O Si Si Si O O Si O O O O O Si Si Si Si O O O Si O Si O O Si O Si O O O O O O O Si Si O O Si O Si Si O O Si O O O O O Si Hf Hf O Hf Hf O O O Hf O Hf O O O O O O O O O O O Hf Hf O O O O O O O O O O O Hf O O O Hf O Hf Hf O Hf O O Hf O Hf Hf O O Hf O O Hf O O Hf Hf O Hf O O O Hf O Hf O O Hf U O U O U O O Te O O Te O O O U O U O O O O O O O O O U O O O", "tags": "010010000000111110100001100110100011110101010110101010110010011000011110111212122212222222211122112221121221121212111212122211122111212111121221111111111111111111111111111111", "positions_angstrom": [[1.001, 0.464, 6.018], [0.166, 8.023, 17.615], [0.733, 9.462, 5.391], [10.414, 1.648, 5.676], [2.779, 9.467, 11.736], [9.079, 9.995, 8.355], [3.467, 5.588, 7.23], [7.79, 6.24, 5.03], [2.524, 7.428, 5.404], [0.857, 7.606, 7.342], [3.625, 1.691, 6.481], [9.263, 5.832, 5.612], [9.927, 3.093, 11.397], [4.346, 9.767, 11.604], [8.59, 0.773, 11.719], [7.535, 4.165, 12.238], [5.346, 4.554, 10.762], [1.061, 4.887, 7.579], [6.836, 3.788, 16.495], [0.24, 6.236, 7.972], [2.949, 3.075, 6.968], [9.174, 3.035, 7.709], [0.988, 7.881, 5.74], [6.926, 4.952, 10.991], [4.203, 3.49, 10.323], [4.939, 6.402, 5.081], [7.831, 2.153, 5.652], [2.988, 8.836, 18.373], [0.836, 9.314, 9.795], [4.55, 7.909, 7.162], [4.925, 2.22, 9.646], [6.599, 3.22, 7.709], [0.977, 0.293, 7.623], [2.572, 4.368, 7.842], [9.255, 1.859, 10.68], [0.069, 10.411, 8.881], [0.488, 6.139, 11.223], [7.407, 8.964, 10.19], [10.41, 6.859, 5.02], [5.287, 8.46, 11.792], [3.802, 6.824, 6.197], [7.962, 2.202, 9.786], [9.294, 2.764, 6.086], [7.742, 4.73, 9.573], [5.089, 1.95, 5.814], [6.348, 7.846, 10.735], [3.085, 4.13, 9.342], [7.906, 3.385, 8.686], [3.046, 2.002, 20.475], [3.947, 0.714, 7.715], [3.885, 10.536, 15.296], [9.305, 6.053, 7.236], [10.433, 1.203, 9.811], [6.349, 5.993, 7.191], [0.14, 6.242, 9.615], [4.59, 1.09, 14.15], [7.565, 9.588, 8.685], [6.233, 4.165, 5.255], [0.356, 9.979, 12.333], [6.339, 5.727, 5.585], [6.504, 0.295, 8.46], [5.011, 0.76, 8.945], [1.279, 9.089, 11.334], [2.498, 0.951, 5.57], [7.126, 8.416, 7.666], [6.422, 2.822, 6.122], [9.533, 4.225, 5.36], [6.655, 6.715, 13.963], [5.55, 7.251, 9.454], [3.372, 2.189, 14.246], [4.564, 10.226, 10.084], [5.906, 7.376, 7.897], [1.754, 0.308, 20.228], [8.831, 5.091, 20.34], [0.106, 9.807, 21.213], [8.765, 7.311, 24.487], [8.639, 5.044, 16.83], [1.761, 8.565, 22.903], [2.66, 7.67, 17.349], [1.764, 0.59, 23.098], [3.514, 9.977, 23.386], [5.263, 8.565, 22.905], [8.899, 8.84, 20.676], [0.017, 6.161, 24.911], [3.513, 3.354, 24.858], [8.764, 5.838, 23.101], [0.014, 8.601, 24.86], [5.262, 3.314, 22.901], [7.01, 3.353, 24.857], [7.013, 8.603, 24.862], [3.515, 0.914, 24.911], [5.505, 0.752, 20.184], [8.773, 5.105, 14.776], [8.002, 9.055, 13.017], [3.514, 4.726, 23.386], [0.014, 9.976, 23.389], [8.774, 3.309, 19.597], [9.92, 7.129, 20.77], [0.014, 3.352, 24.856], [7.013, 0.914, 24.916], [1.764, 3.316, 22.902], [10.317, 0.318, 18.517], [0.06, 4.614, 21.312], [3.514, 6.163, 24.914], [4.745, 0.364, 12.725], [8.763, 8.565, 22.905], [5.266, 0.59, 23.097], [10.178, 2.377, 18.556], [5.342, 3.55, 19.259], [5.263, 5.84, 23.098], [6.135, 8.871, 16.782], [7.013, 9.976, 23.391], [2.92, 4.898, 16.882], [1.765, 7.31, 24.485], [4.932, 2.452, 20.81], [7.185, 9.727, 21.326], [7.673, 2.1, 15.703], [8.763, 0.589, 23.102], [2.639, 10.468, 18.218], [5.264, 2.061, 24.485], [0.879, 10.292, 15.931], [8.764, 2.061, 24.486], [5.263, 7.311, 24.487], [7.012, 6.164, 24.911], [3.365, 10.005, 21.31], [5.246, 9.334, 20.72], [8.317, 8.783, 18.699], [0.014, 0.913, 24.912], [1.765, 2.062, 24.485], [6.322, 7.545, 20.22], [3.646, 7.201, 21.243], [1.66, 7.406, 21.11], [7.012, 4.727, 23.386], [9.834, 8.177, 14.72], [0.015, 4.726, 23.386], [9.163, 3.031, 16.902], [0.606, 1.948, 20.41], [1.184, 3.748, 18.725], [5.12, 5.928, 20.657], [1.766, 5.84, 23.095], [9.352, 3.944, 13.083], [3.51, 8.604, 24.857], [8.763, 3.315, 22.903], [1.754, 3.677, 20.659], [2.496, 1.123, 16.201], [4.652, 5.981, 18.759], [4.893, 4.346, 17.328], [3.354, 2.988, 11.648], [6.463, 7.471, 17.847], [4.028, 2.492, 16.993], [0.331, 5.496, 16.246], [9.267, 10.426, 13.243], [5.48, 5.979, 16.431], [7.091, 6.551, 11.346], [2.53, 4.111, 12.981], [9.778, 5.863, 12.286], [6.008, 1.528, 14.749], [8.724, 2.322, 14.134], [8.363, 7.16, 14.101], [8.432, 0.266, 16.331], [1.337, 5.838, 17.79], [1.886, 8.677, 19.626], [1.864, 5.875, 19.776], [7.286, 5.736, 18.452], [4.524, 8.798, 18.884], [8.143, 7.1, 16.396], [3.654, 4.438, 21.272], [1.694, 5.076, 11.521], [1.083, 7.557, 11.687], [0.919, 3.47, 13.606], [9.682, 9.414, 16.992], [6.943, 4.99, 21.241], [9.765, 5.553, 18.504], [1.196, 2.238, 16.815]]}, "run_times": ["melt and quench of 2 cells with the learned potential PET-MAD, 64 runs (174 atoms): 2,227 to 6,177 s each on 4 vCPUs (AMD EPYC, Intel Xeon).", "r²SCAN relaxation, 127 runs (174 atoms): 573 to 6,241 s each on 16 vCPUs (AMD EPYC, Intel Xeon).", "HSE06 single point, 4 runs (174 atoms): 844 to 1,177 s each on 16 vCPUs (AMD EPYC)."]}